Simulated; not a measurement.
{"formula": "CrMnAlB2", "space_group": "Amm2", "property": "plasma frequency and Fermi velocity", "method": {"name": "r²SCAN", "program": "The DFT code and BoltzTraP2 26.3.1", "known_error": "In our tests on 28 metals, its plasma frequencies missed the measured ones by 13% in the median and were mostly too high, most of all in the magnets Fe and FeSn, at 1.7 and 2.6 times the measured."}, "notes": ["BoltzTraP2 interpolated the bands from 588 irreducible k-points. The sums over the Fermi surface are at 300 K, without spin–orbit coupling. The plasma frequency is Drude's, unscreened. All electrons are taken to have one mean free path λ, which isn't calculated. Correlations that make electrons heavier are left out.", "These are the figures of the magnetic order that is given, and can change much with that order.", "The remaining notes are on the crystal's structure and ground state.", "r²SCAN puts the magnetic metals Cr, Fe and Co too low in energy beside many of their compounds, so one that has been made can seem unstable, most of all where that element is among its competing phases.", "r²SCAN can give a metal moments that are too large, or that the real one lacks, and can choose the wrong order."], "caution": "The crystal's structure or ground state is in some doubt; see the notes after the results.", "values": {"plasma_frequency_eV": 2.61, "rms_fermi_velocity_1e5_m_per_s": 2.49, "resistivity_times_mean_free_path_1e-16_ohm_m2": 19.9, "lowest_plasma_frequency_eV": 1.1, "highest_plasma_frequency_eV": 4.09, "resistivity_times_mean_free_path_along_best_axis_1e-16_ohm_m2": 8.8, "resistivity_times_mean_free_path_along_worst_axis_1e-16_ohm_m2": 79.7}, "structure": {"cell": {"a": 2.948, "b": 2.906, "c": 10.958}, "sites": [["Cr", "2a", 0, 0, 0], ["Mn", "2a", 0, 0, 0.2963], ["Al", "2b", 0.5, 0, 0.6484], ["B", "2b", 0.5, 0, 0.444], ["B", "2b", 0.5, 0, 0.855]], "relaxed_in": "r²SCAN", "starting_structure": "a calculated one from the Open Quantum Materials Database"}, "ground_state": {"method": "r²SCAN", "program": "dft", "energy_above_hull_meV_per_atom": 7, "magnetic_order": "antiferromagnetic"}, "notes_on_the_results": {"notes": ["The plasma frequency is 4.09 eV along a, 1.56 along b and 1.10 along c, with a root mean square of 2.61. On their own k-mesh, these sums have 0.39 states per eV and atom at the Fermi level.", "The resistivity times λ is 8.80 × 10⁻¹⁶ Ω m² along a, 40.3 along b and 79.7 along c, with a harmonic mean of 19.9.", "The remaining notes are on the crystal's structure and ground state.", "In its magnetic order, a distortion strains the crystal by up to 0.2% and shifts atoms by up to 0.01 Å, which is averaged out in the structure that is given."]}, "run_times": {"this_property": ["r²SCAN single point with band energies, 3 runs (10 atoms, 980 k-points, spin-polarised): from 23 s (bands at 222 k-points) to 31 s (bands at 320 k-points) on 16 vCPUs (AMD EPYC), summing to 84 s.", "BoltzTraP2, band interpolation and Boltzmann transport, 2 runs (10 atoms, 12 bands): 5 s (222 irreducible k-points) and 5 s (588 irreducible k-points) on 4 vCPUs (Intel Xeon).", "Together these used 23 vCPU-minutes."]}}